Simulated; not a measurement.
{"formula": "Ag2NiRhO4", "space_group": "P2/m", "property": "electric field gradients and quadrupole couplings", "method": {"name": "r²SCAN+U (U = 2.4 eV on Ni)", "program": "our DFT code", "known_error": "In our tests on 74 crystals, none a known magnet or with a U, 83 quadrupole couplings lay typically 10% from the measured ones, but small ones can be far off, and in four salts with nearly degenerate d orbitals Fe's Mössbauer splittings were mostly 1.6 to 3 times too large."}, "notes": ["The gradients are for atoms at rest. Vzz is the tensor's principal value of largest size. A coupling is the size of eQVzz/h, for the isotope's tabulated quadrupole moment Q (Stone, IAEA, INDC(NDS)-0833, 2021). A site's number counts its element's sites in the structure's order.", "The gradient at Ni is less sure than the known error says. In our repeats of gradients over 0.3 × 10²¹ V/m² that passed our other checks, our DFT code's and VASP's sizes differed by over a quarter at 17 of 48 sites of Ni and 12 of 44 of Ir, against 4% of all others.", "The gradients are those of the magnetic state, whose order, uneven filling of the orbitals or slight distortion can give a site a gradient or an asymmetry that the structure's symmetry forbids. Where it makes a site's atoms differ, the largest is given. An NQR line leaves out the hyperfine field of that order, which would split it.", "The remaining notes are on the crystal's structure and ground state.", "r²SCAN+U can choose the wrong magnetic order, or give one to a crystal that really has none."], "caution": "Some of these results are doubtful; see the notes after them.", "values": {"sites": {"Ag1": {"Vzz_1e21_V_per_m2": -16.1, "asymmetry": 0.04}, "Ag2": {"Vzz_1e21_V_per_m2": -17.3, "asymmetry": 0.17}, "Ni": {"Vzz_1e21_V_per_m2": 0.55, "asymmetry": 0.81, "isotope": "61Ni", "quadrupole_coupling_size_MHz": 2.14, "highest_NQR_line_MHz": 1.18}, "Rh": {"Vzz_1e21_V_per_m2": -4.01, "asymmetry": 0.03}, "O1": {"Vzz_1e21_V_per_m2": 3.74, "asymmetry": 0.46, "Vzz_axis": "at 32° to its shortest bond (to Rh)", "isotope": "17O", "quadrupole_coupling_size_MHz": 2.31, "highest_NQR_line_MHz": 0.668}, "O2": {"Vzz_1e21_V_per_m2": -5.24, "asymmetry": 0.29, "Vzz_axis": "at 76° to its shortest bond (to Rh)", "isotope": "17O", "quadrupole_coupling_size_MHz": 3.24, "highest_NQR_line_MHz": 0.957}}}, "structure": {"cell": {"a": 5.246, "b": 3.029, "c": 6.435, "beta": 106.02}, "sites": [["Ag", "1a", 0, 0, 0], ["Ag", "1e", 0.5, 0.5, 0], ["Ni", "1f", 0, 0.5, 0.5], ["Rh", "1g", 0.5, 0, 0.5], ["O", "2m", 0.1169, 0, 0.3392], ["O", "2n", 0.3977, 0.5, 0.6661]], "relaxed_in": "r²SCAN+U (U = 2.4 eV on Ni)", "starting_structure": "a guess, made by putting other elements into another crystal's structure, and relaxing or resizing it with learned potentials"}, "ground_state": {"method": "r²SCAN+U", "program": "our DFT code", "energy_above_hull_meV_per_atom": 0, "magnetic_order": "ferrimagnetic"}, "notes_on_the_results": {"notes": ["By Löwdin's projections, O1's p orbital along the axis of Vzz holds 1.61 electrons, and the two across it 1.71 each on average; O2's p orbital along the axis of Vzz holds 1.76 electrons, and the two across it 1.62 each on average. These counts move charge from anions to cations, so they compare only between sites with like neighbours, and to about 0.03 electron. In our tests an imbalance of under 0.2 electron followed the gradient poorly.", "At Ag1, Ag2, Ni and Rh, a coarser mesh of k-points may change the gradient by up to a quarter, or by 0.04 × 10²¹ V/m² where it is small.", "Where the asymmetry is near 1, Vzz's sign and axis say little.", "The remaining notes are on the crystal's structure and ground state.", "The electrons with a U may settle in several states, and this is the lowest that a search found in this cell.", "The crystal comes out as a metal with its U, which suits insulators: a U favours moments, and an order of charges or orbitals that would open a gap can be missed.", "The ground state leaves out spin–orbit coupling, which is strong on Rh, and can change or remove the moments, and with them the order and any gap."]}, "run_times": {"this_property": ["Our DFT code, r²SCAN+U single point with electric field gradients, 2 runs (8 atoms, spin-polarised): 74 s (1,890 k-points) and 2.6 min (3,952 k-points) on 16 vCPUs (AMD EPYC).", "Our DFT code, r²SCAN+U single point (8 atoms, 1,024 k-points, spin-polarised): 46 s on 16 vCPUs (AMD EPYC).", "Together these used 74 vCPU-minutes."]}}